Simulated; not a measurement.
{"formula": "SrCaTe2", "space_group": "R-3m", "property": "surface energy and band edges", "of": {"face": "(1 0 -1 7)", "termination": "half a plane of Ca, with Te at 0.55 Å beneath it as cut"}, "method": {"name": "r²SCAN+rVV10 on a slab, with HSE06 for the band edges that are marked so", "program": "dft", "known_error": "In our tests on ten faces, ionisation energies were on average 0.4 eV off in HSE06 and 0.8 in r²SCAN, and up to 1.1 and 1.7 too low (MgO), and seven faces' affinities 0.3 and 0.4 eV off on average, and up to 0.9 and 1.2; the surface energy is untested."}, "notes": ["The cut leaves half of one plane on each side, and a face that ends in a whole plane can have very different values.", "The cut breaks 9.1 Ca–Te (3.20 Å) and 3.6 Sr–Te (3.31 Å) bonds per nm², for the two new faces together.", "The slab is bare and stoichiometric. A learned potential (PET-OMat) chose its cut and starting positions, from which r²SCAN+rVV10 relaxed it, with its middle held. A reconstruction may have been missed.", "The remaining notes are on the crystal's structure and ground state.", "The gap in r²SCAN+rVV10 is typically 20 to 30% too narrow, by our tests.", "With spin–orbit coupling a gap in r²SCAN+rVV10 is usually too narrow, so it needn't be nearer the real one than the gap without."], "structure": {"cell": {"a": 4.599, "c": 22.555}, "sites": [["Sr", "3a", 0, 0, 0], ["Ca", "3b", 0, 0, 0.5], ["Te", "6c", 0, 0, 0.2458]], "relaxed_in": "r²SCAN+rVV10", "starting_structure": "a calculated one from the Alexandria database", "slab": {"atoms": 64, "thickness_A": 20.0, "surface_cell": {"a": 9.2, "b": 12.17, "gamma": 100.9}}}, "values": {"surface_energy_J_per_m2": 0.65, "ionisation_energy_eV": 4.53, "electron_affinity_eV": 2.57, "ionisation_energy_hse06_eV": 4.72, "electron_affinity_hse06_eV": 2.37, "gap_at_face_eV": 1.96, "tensile_surface_stress_averaged_over_directions_N_per_m": 0.1, "outer_atoms_move_out_from_slab_middle_A": {"Ca": -0.32}}, "ground_state": {"method": "r²SCAN+rVV10", "program": "dft", "energy_above_hull_meV_per_atom": 6, "magnetic_order": "none"}, "notes_on_the_results": {"notes": ["The values leave out spin–orbit coupling, which takes the crystal's gap from 1.96 to 1.69 eV, and can move both band edges.", "Another cut of this face gives 0.67 J/m²."]}, "run_times": {"this_property": ["The learned potential PET-OMat, first guess at the structure, which DFT may not use (4 atoms): 7 s on 4 vCPUs (AMD EPYC).", "The learned potential PET-OMat, screening and relaxations of candidate slabs, 3 runs (at most 128 atoms): from 35 s (1 face) to 88 s (13 faces) on 16 vCPUs, summing to 2.7 min.", "r²SCAN+rVV10 relaxation in a fixed cell, 8 runs (cell with vacuum): from 26 s (20 atoms, 8 k-points, 5 steps) to 1.7 min (64 atoms, 4 k-points, 5 steps) on 16 vCPUs, summing to 8.1 min.", "r²SCAN+rVV10 single point, 10 runs (cell with vacuum): from 15 s (20 atoms, 15 k-points) to 68 s (64 atoms, 6 k-points) on 16 vCPUs (Intel Xeon), summing to 6.8 min.", "r²SCAN+rVV10 single point, 5 runs: from 10 s (4 atoms, 120 k-points) to 42 s (32 atoms, 2 k-points, cell with vacuum) on 4 vCPUs (AMD EPYC), summing to 1.8 min.", "r²SCAN+rVV10 single point with band energies, 4 runs (cell with vacuum): from 58 s (28 atoms, 15 k-points, bands at 18 k-points) to 4.0 min (64 atoms, 6 k-points, bands at 14 k-points) on 16 vCPUs (Intel Xeon), summing to 11 min.", "r²SCAN+rVV10 single point with band energies, 2 runs (4 atoms, bands at 1 k-point): 7 s (64 k-points) and 8 s (49 k-points) on 4 vCPUs (AMD EPYC).", "HSE06 single point, 5 runs: from 7 s (4 atoms, 64 k-points) to 2.1 min (48 atoms, 2 k-points, cell with vacuum) on 16 vCPUs (Intel Xeon), summing to 6.2 min.", "Together these used 9.5 vCPU-hours.", "These runs were for 4 cuts of its faces together."]}}